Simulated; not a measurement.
{"formula": "HfTi3O8", "space_group": "P-1", "property": "lattice thermal conductivity", "of": {"temperature_K": 600}, "method": {"name": "the phonons' Boltzmann equation with three-phonon, four-phonon and isotope scattering, and wave-like tunnelling between branches, on forces from r²SCAN", "program": "The DFT code, phono3py 4.13 and FourPhonon 1.3, with our own scripts for the force constants", "known_error": "In our test of r²SCAN near 300 K on 7 crystals with such strongly damped phonons, it was typically a factor of 1.4 from the measured value, and mostly too low."}, "notes": ["The conductivity is the ordered model's. Scattering by disorder is left out, so the disordered alloy's may be several times lower, above all where it mixes unlike masses.", "The conductivity is a mean over directions, for the perfect lattice as it is at 0 K, whether or not that survives to this temperature.", "The force constants were fitted to the forces in 142 randomly displaced supercells, with Born charges found by perturbation theory with r²SCAN.", "The strongest bonds set the cubic forces' share, which says little of a loosely held atom.", "The carriers' medians are weighted by the heat that each mode carries, and that of the free path needn't be the product of the other two. These medians follow whichever modes still carry the heat, so more scattering can raise them.", "Branches are counted from the lowest at each wavevector.", "The phonons' mesh has 315 wavevectors, and a listed mode's share of the heat is that of all its equivalent wavevectors together. The modes nearest Γ also stand for the longer waves that the mesh misses, so their shares, and those of the lowest frequencies, depend on the mesh.", "Tunnelling between branches is in the conductivity, and is left out of the shares of the heat and of the medians. Tunnelling isn't calculated again for any figure in grains, with one isotope or without four-phonon scattering.", "The grains' walls are taken to scatter every phonon.", "Wavevectors q are in the reciprocal axes of the conventional cell.", "The values leave out spin–orbit coupling.", "The remaining notes are on the crystal's structure and ground state.", "The gap in r²SCAN is typically 20 to 30% too narrow, by our tests."], "caution": "Some of these results are doubtful; see the notes after them.", "structure": {"cell": {"a": 4.891, "b": 5.16, "c": 9.853, "alpha": 91.16, "beta": 90.99, "gamma": 99.23}, "sites": [["Hf", "2i", 0.2148, 0.2923, 0.228], ["Ti", "2i", 0.2172, 0.2761, 0.7245], ["Ti", "2i", 0.2349, 0.7904, 0.5234], ["Ti", "2i", 0.2372, 0.7901, 0.0265], ["O", "2i", 0.0377, 0.0412, 0.3764], ["O", "2i", 0.0461, 0.0427, 0.8702], ["O", "2i", 0.0598, 0.5562, 0.3781], ["O", "2i", 0.0687, 0.5327, 0.881], ["O", "2i", 0.4231, 0.6312, 0.6524], ["O", "2i", 0.4411, 0.1368, 0.5934], ["O", "2i", 0.4409, 0.6567, 0.1605], ["O", "2i", 0.4441, 0.1448, 0.0863]], "relaxed_in": "r²SCAN", "starting_structure": "an ordered model of a disordered alloy, made by putting other elements into a structure from the Materials Project or the Crystallography Open Database and relaxing it with the learned potential PET-OMat"}, "values": {"conductivity_W_per_m_K": 2.6, "conductivity_by_axis_W_per_m_K": {"a": 2.6, "b": 2.5, "c": 2.8}, "principal_conductivities_W_per_m_K": [2.4, 2.6, 2.9], "isotopically_pure_conductivity_W_per_m_K": 2.6, "conductivity_in_100_nm_grains_W_per_m_K": 2.5, "lattice_thermal_diffusivity_mm2_per_s": 0.7, "isochoric_heat_capacity_MJ_per_m3_K": 3.71, "heat_carriers": {"median_free_path_nm": 4.8, "median_speed_km_per_s": 3.3, "median_lifetime_ps": 1.4, "percent_of_heat_capacity_that_carries_half_the_heat": 0.86}, "frequency_below_which_heat_is_carried_cm-1": {"50%": 81, "90%": 438}, "percent_of_heat_by_frequency_cm-1": {"0 to 100": 59, "100 to 200": 17, "200 to 300": 7, "300 to 400": 6, "400 to 500": 4, "500 to 600": 3, "over 600": 5}, "percent_of_heat_by_branch": {"1": 15, "2": 28, "3": 14, "4": 6, "5": 5, "6": 1, "7 to 72": 31}, "modes_that_carry_the_most_heat": [{"branch": 3, "at": "q = (0, 0, 1/5)", "equivalent_wavevectors": 2, "frequency_cm-1": 52, "speed_km_per_s": 7.4, "lifetime_ps": 5.1, "percent_of_heat": 3.2}, {"branch": 2, "at": "q = (1/9, −1/7, 0)", "equivalent_wavevectors": 2, "frequency_cm-1": 45, "speed_km_per_s": 4.8, "lifetime_ps": 8.0, "percent_of_heat": 2.7}, {"branch": 2, "at": "q = (0, 1/7, 0)", "equivalent_wavevectors": 2, "frequency_cm-1": 33, "speed_km_per_s": 4.8, "lifetime_ps": 6.1, "percent_of_heat": 2.5}, {"branch": 3, "at": "q = (1/9, 0, 0)", "equivalent_wavevectors": 2, "frequency_cm-1": 58, "speed_km_per_s": 7.3, "lifetime_ps": 3.1, "percent_of_heat": 2.3}, {"branch": 1, "at": "q = (0, 0, 1/5)", "equivalent_wavevectors": 2, "frequency_cm-1": 20, "speed_km_per_s": 3.9, "lifetime_ps": 11, "percent_of_heat": 2.0}, {"branch": 2, "at": "q = (0, 0, 1/5)", "equivalent_wavevectors": 2, "frequency_cm-1": 28, "speed_km_per_s": 4.5, "lifetime_ps": 8.1, "percent_of_heat": 1.9}, {"branch": 2, "at": "q = (1/9, 0, 0)", "equivalent_wavevectors": 2, "frequency_cm-1": 32, "speed_km_per_s": 4.5, "lifetime_ps": 6.0, "percent_of_heat": 1.7}, {"branch": 2, "at": "q = (0, 1/7, 1/5)", "equivalent_wavevectors": 2, "frequency_cm-1": 50, "speed_km_per_s": 4.5, "lifetime_ps": 5.8, "percent_of_heat": 1.6}], "heat_capacity_weighted_anharmonic_linewidth_percent_of_frequency": 6.7, "cubic_forces_at_classical_thermal_displacements_percent_of_harmonic": 17, "four_phonon_percent_of_heat_carrying_phonons_scattering": 14, "tunnelling_percent_of_conductivity": 47}, "ground_state": {"method": "r²SCAN", "program": "dft", "energy_above_hull_meV_per_atom": 50, "magnetic_order": "none"}, "notes_on_the_results": {"notes": ["The direction of the lowest principal value lies 27° from b.", "The conductivity would be 10% higher without four-phonon scattering, and unchanged in the relaxation-time approximation.", "Our own correction for the longest sound waves, which phono3py's mesh samples poorly, gives 7% of the conductivity.", "At 600 K its phonons are strongly damped. Heat then also shifts their frequencies, which is left out, and can change the value by a third or more.", "A separate calculation of its harmonic spectrum, by frozen waves, found no imaginary mode at its own wavevectors."]}, "run_times": {"this_property": ["Drawing of randomly displaced supercells: 7 s on 4 vCPUs (Intel Xeon).", "r²SCAN single point, 130 runs: from 8 s (72 atoms, 6 k-points) to 36 s (120 atoms, 2×2×2 k-mesh) on 16 vCPUs (AMD EPYC), summing to 43 min.", "r²SCAN single point, 16 runs (72 atoms, 4 k-points): 21 to 26 s each on 4 vCPUs (AMD EPYC), summing to 6.5 min.", "r²SCAN DFPT permittivity and Born charges with their ground state (24 atoms, 64 k-points, 64-point k-mesh for the density and further k-points of its own for the field's response): 26 s on 16 vCPUs (AMD EPYC).", "phono3py and FourPhonon, phonon Boltzmann transport with three-phonon scattering and randomly sampled four-phonon processes, after a fit of force constants to given forces (24 atoms, 315 three-phonon q-points): 24 min on 16 vCPUs (AMD EPYC).", "Together these used 18 vCPU-hours."]}}